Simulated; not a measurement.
{"formula": "La8PtAs3Te4", "space_group": "R-3m", "property": "relaxed structure and formation energy", "method": {"name": "r²SCAN+rVV10", "program": "dft", "known_error": "On compounds with a large volume per atom in our tests, it missed measured formation enthalpies by 0.06 eV per atom and volumes by 1.7% on average. Its competing phases and elements may have used any of our builds. Put on one zero, their energies agreed within 0.13 meV per atom in nine of ten, but about one magnetic run in fifty ended in another state."}, "notes": ["A learned potential took the relaxation's first steps, and DFT finished it. No distortion of lower symmetry was looked for, except any that an order of spins or orbitals brings, so the crystal may be unstable against one.", "The values with spin–orbit coupling rest on a further run, with no atom moved and the spins started along c. All the others leave it out.", "The hull is built from a list of measured and predicted phases of these elements, in the same method. Most of those were relaxed by a learned potential and then loosely by DFT, which in a few left the potential's cell as it was.", "In our tests the cohesive energies of 22 transition metals missed by 0.4 eV per atom on average, and a compound carries its elements' errors in proportion.", "The states at the Fermi level are averaged over about 0.1 eV.", "A label such as La1 counts that element's sites, in the structure's order.", "The formation energy is relative to double hcp La, fcc Pt, grey As and trigonal Te.", "Our list of phases has no other structure of this formula, so none was compared."], "caution": "Some of these results are doubtful; see the notes after them.", "structure": {"cell": {"a": 8.865, "c": 22.213}, "sites": [["La", "6c", 0, 0, 0.2583], ["La", "18h", 0.1633, 0.8367, 0.0737], ["Pt", "3a", 0, 0, 0], ["As", "9e", 0.5, 0, 0], ["Te", "3b", 0, 0, 0.5], ["Te", "9d", 0.5, 0, 0.5]], "relaxed_in": "r²SCAN+rVV10", "before_relaxation": {"source": "a calculated one from the Alexandria database", "space_group": "R-3m", "cell": {"a": 8.881, "c": 22.25}, "sites": [["La", "6c", 0, 0, 0.2586], ["La", "18h", 0.165, 0.835, 0.0744], ["Pt", "3a", 0, 0, 0], ["As", "9e", 0.5, 0, 0], ["Te", "3b", 0, 0, 0.5], ["Te", "9d", 0.5, 0, 0.5]]}}, "values": {"formation_energy_eV_per_atom": -1.787, "energy_above_hull_meV_per_atom": 28, "cohesive_energy_eV_per_atom": 5.48, "band_gap_eV": 0.0, "states_at_fermi_level_per_eV_per_atom": 0.39, "unenhanced_sommerfeld_coefficient_mJ_per_K2_per_mol_of_atoms": 0.92, "density_g_per_cm3": 6.73, "volume_Å3_per_atom": 31.49, "magnetic_order": "ferromagnetic", "kind_of_order_is_decided_in_this_method": true, "net_moment_μB_per_formula_unit": 2.11, "formation_energy_with_spin_orbit_eV_per_atom": -1.783, "band_gap_with_spin_orbit_eV": 0.0, "states_at_fermi_level_with_spin_orbit_per_eV_per_atom": 0.41, "dimensions_of_bonding": 3, "is_polar": false, "nearest_neighbours_Å": {"La–Pt": 3.0, "La–As": 3.05, "La–Te": 3.27}, "neighbours": {"La1": "3 As at 3.05 Å and 3 Te at 3.27 Å [LaAs₃Te₃ octahedron, angles 85 to 93°]", "La2": "1 Pt at 3.00 Å, 2 As at 3.06 Å and 3 Te (2 at 3.27 and 1 at 3.33 Å)", "Pt": "6 La at 3.00 Å [octahedron]", "As": "6 La (2 at 3.05 and 4 at 3.06 Å)", "Te1": "6 La at 3.33 Å", "Te2": "6 La at 3.27 Å"}, "lowest_mixture_of_other_formulas": [{"formula": "La2AsTe", "space_group": "R-3m", "share_of_atoms": 0.5, "formation_energy_eV_per_atom": -1.906, "structure_is_from": "Alexandria"}, {"formula": "La3AsTe2", "space_group": "C2/m", "share_of_atoms": 0.375, "formation_energy_eV_per_atom": -1.887, "structure_is_from": "Alexandria"}, {"formula": "LaPt", "space_group": "Cmcm", "share_of_atoms": 0.125, "formation_energy_eV_per_atom": -1.237, "structure_is_from": "the Materials Project"}], "energy_above_that_mixture_meV_per_atom": 28}, "notes_on_the_results": {"notes": ["Through its 3 As and 3 Te, La1 shares edges with 12 La, and corners with 6 La (La–As/Te–La 180°). Through its 2 As and 3 Te, La2 shares edges with 8 La, and corners with 9 La (La–As/Te–La 83 to 180°). That count leaves out Pt.", "DFT often gives a metal weak moments that the real one lacks, so this one's may not be real."]}, "run_times": {"relaxation_and_ground_state": ["The learned potential PET-MAD, first guess at the structure, which DFT may not use (16 atoms): 13 s on 4 vCPUs (AMD EPYC).", "r²SCAN+rVV10 single point, 2 runs (16 atoms): 13 s (4×4×4 k-mesh, light settings) and 42 s (25 k-points, spin-polarised) on 4 vCPUs.", "r²SCAN+rVV10 single point, 9 runs: from 9 s (16 atoms, 4×4×4 k-mesh, spin-polarised, light settings) to 81 s (16 atoms, 432 k-points, spin-polarised) on 16 vCPUs, summing to 5.0 min.", "r²SCAN+rVV10 relaxation, 2 runs (16 atoms, 108 k-points, 4 steps): 11 s and 26 s (spin-polarised) on 16 vCPUs (AMD EPYC).", "r²SCAN+rVV10 single point with band energies (16 atoms, 432 k-points, bands at 60 k-points, spin-polarised): 53 s on 16 vCPUs (AMD EPYC).", "r²SCAN+rVV10 single point with density of states (16 atoms, 50 k-points, 400-point k-mesh for the density of states, spin-polarised): 20 s on 16 vCPUs (AMD EPYC).", "r²SCAN+rVV10+SOC single point with density of states (16 atoms, 50 k-points, 400-point k-mesh for the density of states): 3.0 min on 16 vCPUs (Intel Xeon).", "Together these used 2.7 vCPU-hours."]}}